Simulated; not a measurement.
{"formula": "K2CuAs", "space_group": "Cmcm", "property": "Seebeck coefficient against doping and temperature", "of": {"carriers": "holes"}, "method": {"name": "Boltzmann equation at a constant relaxation time, on HSE06's bands with spin–orbit coupling, as our own script fitted them to its levels and r²SCAN's", "program": "The DFT code and BoltzTraP2 26.3.1", "known_error": "In our only tests with gaps over 1 eV in r²SCAN, on three oxides and TiCoSb, whose gaps reach 2.2 eV, it fell short of all 14 measured coefficients, typically by a third."}, "notes": ["BoltzTraP2 interpolated the bands from 227 k-points that symmetry leaves distinct, and misses further points near the edges by about 1 meV.", "Each mass is that of one parabolic band with as many holes and the same conductivity or Seebeck coefficient.", "The values without an axis are for grains of all orientations side by side.", "While one sign of carrier conducts, the coefficient depends on how the relaxation time changes with energy, and not on its length. The second set of values has scattering in proportion to the density of states, which in doped crystals missed measurements by more, nearly always falling short, and sometimes had the wrong sign.", "Doping only moves the Fermi level in the static crystal's bands, which is crude at 10²¹ per cm³. Phonon drag and polarons are left out, and whether the crystal can be so doped or so heated isn't calculated.", "The remaining notes are on the crystal's structure and ground state.", "The gap in r²SCAN+rVV10 is typically 20 to 30% too narrow, by our tests."], "caution": "Some of these results are doubtful; see the notes after them.", "values": {"net_doping_per_cm3": [1e+18, 1e+19, 1e+20, 1e+21], "seebeck_coefficient_microvolt_per_K": {"300 K": [592, 395, 214, 101], "600 K": [722, 524, 330, 159], "900 K": [783, 585, 388, 201]}, "seebeck_coefficient_with_scattering_by_density_of_states_microvolt_per_K": {"300 K": [509, 313, 131, 17], "600 K": [624, 426, 234, 82], "900 K": [702, 504, 309, 141]}, "seebeck_coefficient_by_axis_microvolt_per_K": {"a": {"300 K": [559, 362, 176, 52], "600 K": [670, 472, 279, 118], "900 K": [740, 542, 346, 168]}, "b": {"300 K": [615, 418, 238, 113], "600 K": [730, 532, 336, 150], "900 K": [779, 580, 383, 191]}, "c": {"300 K": [602, 406, 224, 110], "600 K": [741, 544, 350, 180], "900 K": [802, 604, 407, 218]}}, "conductivity_over_relaxation_time_1e18_per_ohm_m_s": {"300 K": [0.013, 0.12, 1.2, 8.9], "600 K": [0.0091, 0.091, 0.89, 7.5], "900 K": [0.0073, 0.072, 0.72, 6.5]}, "conductivity_over_relaxation_time_by_axis_1e18_per_ohm_m_s": {"a": {"300 K": [0.012, 0.12, 1.1, 4.6], "600 K": [0.0061, 0.061, 0.57, 3.7], "900 K": [0.0039, 0.039, 0.38, 2.9]}, "b": {"300 K": [0.011, 0.11, 1.1, 11], "600 K": [0.0093, 0.093, 0.92, 8.2], "900 K": [0.0074, 0.074, 0.73, 6.6]}, "c": {"300 K": [0.015, 0.15, 1.4, 12], "600 K": [0.012, 0.12, 1.2, 11], "900 K": [0.01, 0.1, 1.0, 9.8]}}, "fermi_level_below_the_valence_band_top_eV": {"300 K": [-0.11, -0.05, 0.02, 0.12], "600 K": [-0.3, -0.18, -0.06, 0.09], "900 K": [-0.51, -0.33, -0.15, 0.04]}, "conductivity_mass_in_electron_masses": {"300 K": [2.2, 2.3, 2.4, 3.2], "600 K": [3.1, 3.1, 3.2, 3.8], "900 K": [3.9, 3.9, 3.9, 4.4]}, "seebeck_mass_in_electron_masses": {"300 K": [2.1, 2.2, 2.3, 3.6], "600 K": [2.9, 2.9, 3.0, 3.3], "900 K": [3.1, 3.1, 3.2, 3.2]}, "highest_power_factor_over_relaxation_time_1e10_W_per_m_K2_s": {"300 K": 9.1, "600 K": 19, "900 K": 26}, "doping_at_that_power_factor_per_cm3": {"300 K": 1e+21, "600 K": 1e+21, "900 K": 1e+21}, "seebeck_coefficient_at_that_power_factor_microvolt_per_K": {"300 K": 101, "600 K": 159, "900 K": 201}, "gap_of_these_bands_eV": 1.87}, "structure": {"cell": {"a": 9.944, "b": 7.527, "c": 5.786}, "sites": [["K", "8g", 0.169, 0.3544, 0.25], ["Cu", "4a", 0, 0, 0], ["As", "4c", 0, 0.7589, 0.25]], "relaxed_in": "r²SCAN+rVV10", "starting_structure": "a calculated one from the Materials Project"}, "ground_state": {"method": "r²SCAN+rVV10", "program": "dft", "energy_above_hull_meV_per_atom": 0, "magnetic_order": "none"}, "notes_on_the_results": {"notes": ["The bands are r²SCAN's, corrected by a fit to HSE06's own levels at 38 k-points. Near the edges the fit misses a point that is left out of it by about 7 meV, on average.", "The bands have a gap of 1.87 eV, against a gap of 1.35 eV in r²SCAN with spin–orbit coupling.", "Within 0.3 eV of their top, the valence bands have maxima at the zone-boundary point k = (1, 0, 0) (one valley). Here k is in the reciprocal axes of the conventional cell. Valleys with a barrier of under 15 meV between them count as one.", "The highest power factor is sought among the dopings of 10¹⁷ to 10²¹ per cm³ that give the coefficient the carriers' own sign, and leave the Fermi level within 0.5 eV of the gap. At 300, 600 and 900 K it is still rising at one of those limits."]}, "run_times": {"this_property": ["r²SCAN single point, 2 runs (8 atoms): 8 s (48 k-points) and 16 s (180 k-points) on 4 vCPUs (AMD EPYC).", "r²SCAN single point with band energies, 2 runs (8 atoms, 48 k-points): 8 s (bands at 8 k-points) and 15 s (bands at 70 k-points) on 4 vCPUs (AMD EPYC).", "r²SCAN+SOC single point with band energies, 4 runs (8 atoms, 48 k-points): from 15 s (bands at 25 k-points) to 48 s (bands at 77 k-points) on 16 vCPUs, summing to 1.7 min.", "r²SCAN+SOC single point with band energies (8 atoms, 48 k-points, bands at 8 k-points): 20 s on 4 vCPUs (Intel Xeon).", "Gaussian-process model of a hybrid's correction to the bands, 3 runs: 1 to 2 s each on 4 vCPUs (AMD EPYC), summing to 4 s.", "HSE06+SOC single point with band energies, 2 runs (8 atoms, 3×3×3 k-mesh, light settings): 45 s (bands at 12 k-points) and 66 s (bands at 18 k-points) on 16 vCPUs (AMD EPYC).", "BoltzTraP2, band interpolation and Boltzmann transport (8 atoms, 8 bands, 227 irreducible k-points): 5 s on 4 vCPUs (AMD EPYC).", "BoltzTraP2, band interpolation and search for valleys (8 atoms, 8 bands, 227 irreducible k-points): 3 s on 4 vCPUs (AMD EPYC).", "Together these used 63 vCPU-minutes."]}}